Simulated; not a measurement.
{"formula": "Sn2S3", "space_group": "Pnma", "property": "spin–orbit splittings at the band edges", "method": {"name": "r²SCAN with spin–orbit coupling", "program": "dft", "known_error": "In our tests on 11 semiconductors with no atom heavier than tellurium, r²SCAN's split-off energies were typically 5% under the measured ones (in Carrier and Wei, arXiv:cond-mat/0403409), while its gaps are usually too narrow, and its spin splittings have had only one test against measurement (Sakano et al., arXiv:1205.3005)."}, "notes": ["The bands, and so the gap, were made self-consistent with spin–orbit coupling, with no atom moved.", "The crystal has an inversion, which with time reversal keeps every level twofold, so no band's spins are split.", "Coordinates of k are in the reciprocal axes of the conventional cell."], "caution": "The crystal's structure or ground state is in some doubt; see the notes after the results.", "values": {"r²SCAN_gap_without_the_coupling_eV": 0.84, "r²SCAN_gap_with_the_coupling_eV": 0.83, "valence_top_at": "near k = (0.12, 0, 0)", "conduction_bottom_at": "zone-boundary point k = (0, 0.5, 0.5)", "valence_spin_splitting_meV": 0, "valence_spin_splitting_coefficient_α_eV_Å": 0, "conduction_spin_splitting_meV": 0, "conduction_spin_splitting_coefficient_α_eV_Å": 0}, "measured": ["The measured band gap is 1.1 ± 0.15 eV, at an unstated temperature, by photoemission and inverse photoemission, on a single crystal, taken here to be of the form with space group Pnma (Whittles et al., Chemistry of Materials, 2016).", "A measured gap includes the effects of vibrations and of spin–orbit coupling, which usually narrow it, and an optical one is lower again by the exciton's binding. Where the gap is indirect, a value that isn't said to be direct or indirect may be the lowest direct gap.", "Measured: band gap 1.1 eV.", "Measured: band gap 1.15 eV (powder, optical measurement)."], "structure": {"cell": {"a": 8.974, "b": 3.758, "c": 14.083}, "sites": [["Sn", "4c", 0.0213, 0.25, 0.1683], ["Sn", "4c", 0.163, 0.25, 0.5517], ["S", "4c", 0.0199, 0.25, 0.3935], ["S", "4c", 0.1633, 0.25, 0.996], ["S", "4c", 0.2844, 0.25, 0.7122]], "relaxed_in": "r²SCAN+rVV10", "starting_structure": "a measured one from the Crystallography Open Database"}, "ground_state": {"method": "r²SCAN+rVV10", "program": "dft", "energy_above_hull_meV_per_atom": 0, "magnetic_order": "none"}, "notes_on_the_results": {"notes": ["Without the coupling, neither edge is a threefold level that lies clear of the other bands, so no split-off energy is given.", "The remaining notes are on the crystal's structure and ground state.", "At its size, the gap in r²SCAN+rVV10 is typically 20 to 40% too narrow, by our tests, and can be under half the real one."]}, "run_times": {"this_property": ["r²SCAN single point, 2 runs (20 atoms): 8 s (20 k-points) and 21 s (84 k-points) on 4 vCPUs (AMD EPYC).", "r²SCAN single point with band energies, 3 runs (20 atoms, 48 k-points): from 7 s (bands at 18 k-points) to 14 s (bands at 75 k-points) on 16 vCPUs (AMD EPYC), summing to 31 s.", "r²SCAN single point with band energies (20 atoms, 48 k-points, bands at 5 k-points): 13 s on 4 vCPUs (AMD EPYC).", "r²SCAN+SOC single point with band energies (20 atoms, 36 k-points, with a search for the band edges): 13 min on 16 vCPUs (AMD EPYC).", "Together these used 3.7 vCPU-hours."]}}